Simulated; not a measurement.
{"material": "amorphous SiO₂/largely crystalline HfO₂ with an oxide layer of 75% Al and 25% Zr", "family": "dipole layers between amorphous silica and largely crystalline hafnia", "design": {"dopant": "Al", "codopant": "Zr", "share": 25}, "added_cations_1e14_per_cm2": {"Al": 5.44, "Zr": 1.81}, "method": "Learned potentials made this structure. NEP89 quenched the two films, and PET-MAD relaxed them, and then, with every mass set to 25 u, melted the middle of the stack at 5000 K, held it at 3200 K for 4.5 ps, cooled it to 1400 K in 9 ps and then to 100 K, and relaxed it. r²SCAN at 500 eV (PAW, Γ point, dipole correction) then relaxed it for up to 12 steps, towards 0.12 eV/Å. Atoms tagged 0 stayed where the potentials put them, and those tagged 2 moved as one body. The undoped stacks' and crystalline oxides' values were calculated beforehand in the DFT code, with the same PAW files. A threshold shift is the vacuum step of a blank, which is the same stack with a layer of HfO₂, less this stack's.", "check_against_measurements": "This method missed its check: for six elements, differences between mean shifts were 0.32 V off, where 0.25 was allowed and predicting no change gives 0.44. That supports a large change's direction, and not its size. The other quantities are unchecked. Measured with Al alone, in other stacks: +40 mV for each 10¹⁴/cm² (Suarez-Segovia et al., IEEE Electron Device Letters), and +0.12 V for 0.56 nm of its oxide (Zheng et al., IEEE Transactions on Electron Devices, 2022). No measured shift was compared for Zr.", "limits": "There is no silicon channel, gate metal or fixed charge, and the layer was put at the interface by hand. The potentials have no explicit long-range electrostatics. PET-MAD's energies favour large dipoles more than r²SCAN's do, so it probably exaggerates differences between layers. The slab's free faces can set its gap. The melt's height is fixed by an assumed volume for each oxide, which the added thickness mostly repeats.", "note": "This is one small glass. Its step scatters from glass to glass by 0.6 to 1.2 V, depending on the layer, so only the mean of many is a prediction. A state's shares are as the DFT code divides it among the atoms, and another division would give other shares.", "zero_of_the_shifts": "The blank only adds HfO₂ to HfO₂, which should shift nothing, yet its vacuum step lies 0.26 ± 0.05 V from that of the stack with no layer, for an unknown cause. So the zero of these shifts is unsure by about that much, and those from the blank were mostly more negative than the measured ones.", "threshold_shift_of_all_cells_V": {"mean": 0.137, "standard_error": 0.077, "cells": 126, "mean_from_the_stack_with_no_layer": 0.397}, "r2SCAN": {"vacuum_step_hafnia_less_silica_eV": -1.806, "slab_gap_eV": 4.077, "highest_filled_state_shares": {"O": 0.96, "Si": 0.03, "Hf": 0.0, "Al": 0.01, "Zr": 0.0}, "lowest_empty_state_shares": {"O": 0.35, "Si": 0.02, "Hf": 0.07, "Al": 0.01, "Zr": 0.56}, "threshold_shift_V": 0.188, "largest_force_left_eV_per_angstrom": 0.056, "dopants": {"Al": {"effective_coordination_number": 4.34, "oxygen_bond_angstrom": 1.816, "share_of_its_oxygens_on_Si": 0.38, "share_of_its_oxygens_on_Hf": 0.58}, "Zr": {"effective_coordination_number": 4.84, "oxygen_bond_angstrom": 2.079, "share_of_its_oxygens_on_Si": 0.36, "share_of_its_oxygens_on_Hf": 0.82}}, "Si_O_Si_bridges": 40, "oxygens_on_one_Si": 15, "O_O_bonds": 0}, "structure_from_the_learned_potentials": {"cell_angstrom": [10.5, 10.5, 29.0], "elements": "O O O O Si O Si O O O O O Si O O Si Si Si O Si Si O O O Si O Si O O Si O O O Si O O O O O Si Si O O Si O O O O O Si Si O O O O O O Si Si O Si O O O Si Si O O Si O O Si O O Hf Hf O O O O O O O O O Hf Hf O Hf O Hf Hf Hf Hf O O Hf O Hf O O O O O O O O Hf Hf O Hf Hf Hf O O O Hf O O O O O O Hf O Hf O O O O O O Hf Hf O O O Hf O O O O Hf Hf O O O O O O Al Zr Al Al O Zr O O O Al Al Al O O O", "tags": "101100001101111010111001000011101101111100010001011101000000111001010010112112121122211212111222212212111212222211222221211211111212212111122212111111111111111111111", "positions_angstrom": [[5.019, 7.794, 10.304], [8.443, 6.073, 8.032], [6.203, 4.762, 12.593], [5.005, 7.227, 12.879], [9.724, 2.888, 8.514], [2.887, 0.908, 8.218], [4.263, 3.494, 7.186], [10.034, 6.24, 6.022], [0.7, 9.261, 10.365], [9.645, 0.34, 11.864], [4.219, 4.968, 6.519], [9.099, 6.338, 10.635], [3.547, 1.771, 9.428], [7.233, 7.801, 11.781], [8.798, 10.272, 14.91], [7.697, 0.242, 6.043], [2.136, 2.751, 12.106], [8.454, 5.959, 6.399], [6.21, 1.924, 11.472], [2.502, 5.182, 13.678], [5.445, 5.8, 13.548], [3.634, 6.554, 8.381], [2.22, 6.694, 6.216], [0.569, 2.455, 12.084], [1.938, 1.7, 7.132], [7.77, 4.581, 5.809], [6.352, 8.117, 6.303], [4.83, 7.526, 6.159], [7.457, 4.38, 10.025], [5.869, 0.479, 10.891], [8.563, 2.879, 12.16], [3.028, 2.708, 6.43], [8.905, 8.77, 9.149], [8.686, 5.288, 9.475], [8.655, 2.882, 7.326], [9.451, 1.937, 9.825], [4.996, 7.522, 17.628], [1.886, 6.686, 13.871], [2.703, 2.157, 10.735], [9.642, 1.935, 11.464], [7.491, 9.409, 8.686], [9.236, 10.458, 5.6], [0.541, 7.594, 8.117], [0.074, 9.508, 11.864], [6.641, 9.567, 5.571], [3.904, 3.24, 8.778], [10.012, 4.357, 9.148], [6.902, 10.061, 10.043], [6.643, 8.289, 7.886], [3.622, 7.104, 9.89], [8.663, 7.047, 12.02], [1.286, 9.607, 12.924], [7.672, 0.173, 7.677], [9.716, 8.226, 12.333], [0.144, 10.117, 7.885], [0.609, 8.67, 5.716], [5.844, 3.1, 7.015], [0.024, 8.908, 8.965], [0.727, 7.261, 6.517], [7.322, 1.73, 5.491], [7.304, 10.435, 15.493], [2.381, 4.36, 12.291], [2.482, 6.986, 10.887], [1.306, 0.767, 5.96], [0.179, 10.134, 6.254], [5.686, 8.2, 11.765], [0.671, 2.4, 7.932], [8.652, 6.042, 13.277], [3.73, 6.478, 6.783], [7.495, 7.1, 5.757], [4.649, 0.703, 9.869], [7.357, 3.101, 6.398], [7.58, 5.337, 19.596], [5.047, 1.857, 19.864], [7.452, 7.075, 23.081], [1.183, 3.524, 19.406], [2.187, 5.235, 19.496], [8.6, 1.826, 23.509], [5.145, 3.298, 17.773], [8.926, 3.577, 21.696], [4.057, 1.88, 15.982], [0.215, 8.734, 19.861], [3.35, 5.322, 23.506], [0.952, 3.573, 21.503], [0.913, 8.825, 23.461], [0.96, 0.038, 19.391], [6.24, 2.583, 16.15], [8.601, 8.824, 23.509], [6.434, 3.594, 19.346], [6.201, 3.578, 21.496], [0.084, 10.361, 15.777], [1.779, 2.584, 15.674], [3.518, 6.007, 18.294], [7.452, 3.575, 23.082], [3.356, 8.829, 23.505], [6.16, 8.827, 23.45], [4.792, 8.828, 21.975], [2.625, 10.257, 18.274], [10.044, 8.826, 21.986], [3.355, 1.826, 23.505], [2.554, 5.915, 16.611], [3.671, 3.575, 21.688], [7.709, 3.578, 17.632], [0.166, 6.743, 17.813], [4.984, 8.792, 19.895], [3.676, 7.076, 21.696], [10.399, 1.979, 16.045], [4.791, 1.827, 21.975], [7.455, 0.074, 23.082], [0.911, 1.827, 23.463], [10.043, 1.826, 21.988], [2.205, 3.574, 23.086], [6.467, 0.022, 19.444], [2.655, 7.686, 18.895], [8.924, 7.079, 21.69], [6.155, 5.326, 23.453], [2.205, 7.075, 23.086], [6.202, 7.074, 21.494], [0.954, 7.078, 21.502], [1.923, 0.589, 15.322], [3.675, 0.078, 21.689], [2.302, 1.821, 19.712], [7.515, 8.872, 19.341], [2.21, 0.075, 23.087], [7.589, 1.734, 19.352], [6.501, 7.147, 19.363], [9.344, 5.515, 15.912], [10.25, 1.771, 19.734], [10.223, 5.505, 19.888], [0.908, 5.33, 23.454], [5.046, 5.405, 19.644], [8.598, 5.328, 23.505], [4.789, 5.325, 21.977], [3.744, 1.644, 18.269], [6.159, 1.828, 23.449], [7.524, 1.041, 16.763], [2.248, 3.009, 17.55], [9.023, 5.423, 18.09], [7.442, 6.729, 17.515], [8.928, 0.075, 21.696], [0.954, 0.074, 21.506], [6.203, 0.075, 21.496], [9.134, 1.993, 17.927], [10.039, 5.329, 21.981], [3.563, 9.183, 14.455], [7.166, 3.754, 14.992], [6.683, 9.019, 15.855], [4.066, 5.168, 14.147], [1.525, 4.388, 14.762], [5.055, 10.476, 17.984], [2.03, 8.463, 14.0], [0.772, 6.392, 15.9], [8.041, 5.261, 14.7], [6.334, 7.418, 16.33], [5.408, 9.825, 12.055], [3.949, 0.555, 14.382], [6.104, 0.841, 14.766], [10.185, 0.074, 17.735], [10.203, 3.716, 18.034], [7.054, 3.522, 11.548], [0.902, 7.013, 19.556], [3.922, 8.99, 18.455], [2.892, 2.047, 13.399], [6.39, 6.262, 14.912], [0.865, 8.434, 15.448]]}, "structure_after_r2SCAN": {"cell_angstrom": [10.5, 10.5, 29.0], "elements": "O O O O Si O Si O O O O O Si O O Si Si Si O Si Si O O O Si O Si O O Si O O O Si O O O O O Si Si O O Si O O O O O Si Si O O O O O O Si Si O Si O O O Si Si O O Si O O Si O O Hf Hf O O O O O O O O O Hf Hf O Hf O Hf Hf Hf Hf O O Hf O Hf O O O O O O O O Hf Hf O Hf Hf Hf O O O Hf O O O O O O Hf O Hf O O O O O O Hf Hf O O O Hf O O O O Hf Hf O O O O O O Al Zr Al Al O Zr O O O Al Al Al O O O", "tags": "101100001101111010111001000011101101111100010001011101000000111001010010112112121122211212111222212212111212222211222221211211111212212111122212111111111111111111111", "positions_angstrom": [[5.074, 7.781, 10.234], [8.443, 6.073, 8.032], [6.196, 4.709, 12.34], [4.99, 7.128, 12.754], [9.724, 2.888, 8.514], [2.887, 0.908, 8.218], [4.263, 3.494, 7.186], [10.034, 6.24, 6.022], [0.705, 9.291, 10.362], [9.581, 0.323, 11.824], [4.219, 4.968, 6.519], [9.0, 6.34, 10.562], [3.645, 1.731, 9.363], [7.23, 7.865, 11.823], [8.896, 9.974, 14.536], [7.697, 0.242, 6.043], [2.163, 2.64, 11.96], [8.454, 5.959, 6.399], [6.202, 1.868, 11.463], [2.524, 5.038, 13.396], [5.439, 5.672, 13.348], [3.634, 6.554, 8.381], [2.22, 6.694, 6.216], [0.596, 2.386, 11.893], [1.938, 1.7, 7.132], [7.77, 4.581, 5.809], [6.352, 8.117, 6.303], [4.83, 7.526, 6.159], [7.453, 4.286, 9.898], [5.893, 0.448, 10.826], [8.58, 2.881, 12.081], [3.028, 2.708, 6.43], [8.91, 8.764, 9.14], [8.66, 5.254, 9.43], [8.655, 2.882, 7.326], [9.404, 1.892, 9.765], [5.075, 7.205, 17.277], [1.897, 6.526, 13.552], [2.853, 1.901, 10.734], [9.624, 1.902, 11.388], [7.491, 9.409, 8.686], [9.236, 10.458, 5.6], [0.541, 7.594, 8.117], [0.009, 9.501, 11.83], [6.641, 9.567, 5.571], [3.904, 3.24, 8.778], [10.012, 4.357, 9.148], [6.966, 10.004, 10.09], [6.643, 8.289, 7.886], [3.645, 7.146, 9.86], [8.631, 7.034, 11.957], [1.154, 9.604, 12.991], [7.672, 0.173, 7.677], [9.728, 8.17, 12.251], [0.144, 10.117, 7.885], [0.609, 8.67, 5.716], [5.844, 3.1, 7.015], [0.024, 8.908, 8.965], [0.727, 7.261, 6.517], [7.322, 1.73, 5.491], [7.416, 10.138, 15.138], [2.461, 4.241, 11.99], [2.522, 7.136, 10.88], [1.306, 0.767, 5.96], [0.179, 10.134, 6.254], [5.67, 8.176, 11.719], [0.671, 2.4, 7.932], [8.662, 5.974, 13.148], [3.73, 6.478, 6.783], [7.495, 7.1, 5.757], [4.84, 0.71, 9.643], [7.357, 3.101, 6.398], [7.672, 4.994, 19.247], [5.137, 1.496, 19.476], [7.556, 6.724, 22.694], [1.283, 3.193, 19.014], [2.269, 4.92, 19.118], [8.703, 1.474, 23.122], [5.253, 2.993, 17.438], [9.03, 3.226, 21.309], [4.262, 1.624, 15.652], [0.312, 8.388, 19.474], [3.453, 4.971, 23.119], [1.056, 3.222, 21.116], [1.016, 8.474, 23.074], [1.047, -0.311, 18.99], [6.35, 2.285, 15.812], [8.705, 8.472, 23.122], [6.544, 3.258, 18.979], [6.304, 3.226, 21.109], [0.228, 10.131, 15.317], [1.835, 2.376, 15.318], [3.606, 5.652, 17.908], [7.556, 3.224, 22.695], [3.459, 8.478, 23.118], [6.263, 8.476, 23.063], [4.895, 8.476, 21.588], [2.737, 9.897, 17.945], [10.147, 8.475, 21.6], [3.458, 1.475, 23.118], [2.598, 5.677, 16.25], [3.775, 3.224, 21.301], [7.812, 3.249, 17.264], [0.232, 6.418, 17.485], [5.075, 8.462, 19.518], [3.779, 6.725, 21.309], [10.475, 1.721, 15.576], [4.895, 1.476, 21.588], [7.558, -0.277, 22.695], [1.014, 1.476, 23.076], [10.146, 1.475, 21.601], [2.308, 3.223, 22.699], [6.553, -0.312, 19.052], [2.764, 7.331, 18.542], [9.028, 6.728, 21.304], [6.258, 4.975, 23.066], [2.308, 6.724, 22.699], [6.305, 6.723, 21.107], [1.057, 6.727, 21.115], [2.135, 0.369, 15.184], [3.778, -0.273, 21.302], [2.383, 1.483, 19.295], [7.593, 8.538, 18.967], [2.313, -0.276, 22.7], [7.689, 1.395, 18.976], [6.588, 6.807, 19.006], [9.4, 5.184, 15.612], [10.342, 1.432, 19.362], [10.324, 5.137, 19.517], [1.011, 4.979, 23.067], [5.134, 5.076, 19.282], [8.701, 4.977, 23.118], [4.892, 4.974, 21.59], [3.842, 1.304, 17.873], [6.262, 1.477, 23.062], [7.646, 0.721, 16.412], [2.396, 2.77, 17.182], [9.115, 5.077, 17.743], [7.533, 6.407, 17.18], [9.031, -0.276, 21.309], [1.057, -0.277, 21.119], [6.306, -0.276, 21.109], [9.239, 1.653, 17.559], [10.142, 4.978, 21.594], [3.616, 8.974, 14.147], [7.184, 3.499, 14.632], [6.803, 8.725, 15.516], [4.066, 5.008, 13.906], [1.52, 4.224, 14.427], [5.15, 10.129, 17.589], [2.065, 8.272, 13.76], [0.803, 6.133, 15.569], [8.065, 5.004, 14.44], [6.427, 7.159, 16.044], [5.297, 9.811, 11.964], [4.043, 0.332, 14.073], [6.219, 0.544, 14.429], [10.331, -0.191, 17.304], [10.312, 3.372, 17.642], [7.06, 3.451, 11.423], [1.025, 6.664, 19.181], [4.017, 8.638, 18.077], [2.828, 1.976, 13.318], [6.411, 6.001, 14.682], [0.963, 8.185, 15.226]]}, "run_times": ["melt and quench of 2 cells with the learned potential PET-MAD, 64 runs (165 atoms): 2,112 to 6,407 s each on 4 vCPUs (AMD EPYC, Intel Xeon).", "r²SCAN relaxation, 128 runs (165 atoms): 99 to 1,020 s each on 16 vCPUs (AMD EPYC, Intel Xeon).", "HSE06 single point, 3 runs (165 atoms): 383 to 416 s each on 16 vCPUs (AMD EPYC)."]}